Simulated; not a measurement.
{"formula": "Zr3IrPtAuZn3", "space_group": "P-6", "property": "electric field gradients and quadrupole couplings", "method": {"name": "r²SCAN", "program": "dft", "known_error": "These runs use's own PAW data, which differ from the ground state's."}, "notes": ["The gradients are for atoms at rest. Vzz is the tensor's principal value of largest size. A coupling is the size of eQVzz/h, for the isotope's tabulated quadrupole moment Q (Stone, IAEA, INDC(NDS)-0833, 2021).", "Spin–orbit coupling is left out, which can move the gradients at and beside Ir, Pt and Au. In our tests it moved some heavy elements' by next to nothing, and Bi's in Bi₂Se₃ by over half.", "We haven't compared a gradient at Pt with measurement, so the known error doesn't cover it."], "caution": "Some of these results are doubtful; see the notes after them.", "values": {"sites": {"Zr": {"Vzz_1e21_V_per_m2": 5.25, "asymmetry": 0.33, "isotope": "91Zr", "quadrupole_coupling_size_MHz": 22.4, "highest_NQR_line_MHz": 6.57}, "Ir": {"Vzz_1e21_V_per_m2": 39.5, "asymmetry": 0.0, "isotope": "191Ir", "quadrupole_coupling_size_MHz": 779, "highest_NQR_line_MHz": 390}, "Pt": {"Vzz_1e21_V_per_m2": 35.1, "asymmetry": 0.0}, "Au": {"Vzz_1e21_V_per_m2": 20.9, "asymmetry": 0.0, "Vzz_axis": "along c", "isotope": "197Au", "quadrupole_coupling_size_MHz": 277, "highest_NQR_line_MHz": 138}, "Zn": {"Vzz_1e21_V_per_m2": 2.93, "asymmetry": 0.83, "isotope": "67Zn", "quadrupole_coupling_size_MHz": 8.65, "highest_NQR_line_MHz": 2.35}}}, "structure": {"cell": {"a": 7.283, "c": 3.426}, "sites": [["Zr", "3j", 0.0663, 0.3248, 0], ["Ir", "1b", 0, 0, 0.5], ["Pt", "1d", "1/3", "2/3", 0.5], ["Au", "1e", "2/3", "1/3", 0], ["Zn", "3k", 0.3944, 0.3346, 0.5]], "relaxed_in": "r²SCAN", "starting_structure": "a calculated one from the Open Quantum Materials Database"}, "ground_state": {"method": "r²SCAN", "program": "dft", "energy_above_hull_meV_per_atom": 0, "magnetic_order": "none"}, "notes_on_the_results": {"notes": ["By Löwdin's projections in the DFT code, Au's d orbitals hold 9.66 electrons, and dxy + dx²−y² − (dxz + dyz)/2 − dz² is −0.06, with z along the axis of Vzz. These counts move charge from anions to cations, so they compare only between sites with like neighbours, and to about 0.03 electron. A positive imbalance makes Vzz more positive, but uneven p orbitals, which aren't counted, often outweigh it.", "The gradient at Pt is what is left of large parts that cancel.", "The gradient at Au is less sure than the known error says. Those of linear gold(I) were 11 to 38% too small, and those of square-planar gold(III) up to 1.9 mm/s off, most of all where the measured one is near zero.", "The gradient at Ir is less sure than the known error says.", "At Zr, Ir, Pt and Zn, a coarser mesh of k-points may change the gradient by up to a quarter, or by 0.04 × 10²¹ V/m² where it is small.", "Where the asymmetry is near 1, Vzz's sign and axis say little."]}, "run_times": {"this_property": ["r²SCAN single point with electric field gradients (9 atoms, 2,904 k-points): 84 s on 4 vCPUs (Intel Xeon).", "r²SCAN single point with electric field gradients on a coarser k-mesh as a check (9 atoms, 1,425 k-points): 1.7 min on 4 vCPUs (Intel Xeon).", "r²SCAN single point (9 atoms, 686 k-points): 41 s on 4 vCPUs (AMD EPYC).", "Together these used 15 vCPU-minutes."]}}